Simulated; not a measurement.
{"series": "A free film of a compound in the phase monoclinic (P2₁/c) with (010) faces, 7 layers of cations thick, at its crystal's own lattice, bare", "what_changes": "the compound", "about": "These values are gathered from the members' own records, and the series may have further members that aren't given here. A pair of members is compared in the methods that have both. The methods disagree on it if two put it in opposite orders, each by more than any stated margin, and it's otherwise too close to tell if one is within that margin. Signs are counted likewise. A percentage is null where the mean size is within the margin. Agreement between methods doesn't show that they're right.", "quantities": [{"quantity": "the mean surface energy of its two faces, in J/m²", "methods_and_checks": ["Single points, in VASP unless another code is named, on r²SCAN+rVV10 structures that the learned potential PET-MAD searched, at 0 K with static nuclei. One-shot HSE06 is HSE06's energy and levels on r²SCAN+rVV10's orbitals, without self-consistency. r²SCAN+rVV10's bare surface energies, as means over Wulff shapes, against 17 measured on oxides, nearly all by calorimetry on powders: 28% off on average (our mark is 25%), and 7 are too large in size; the changes between them are 79% off (mark 50%), and 37 of 49 go the right way. This missed our marks. The measurements disagree too: monoclinic ZrO2 has 3.45 J/m² by its heat of solution (Radha et al., 2009), and 1.93 by that of adsorbing water (Drazin and Castro, 2015). r²SCAN+rVV10's shifts of the outer atoms, against 18 from diffraction on TiO2, Al2O3, MgO and ZnO: 64% off on average (our mark is 40%), and 12 are too large in size; 16 of 18 have the right sign. This missed our marks. A search with twice the effort, from another seed, found a lower form, by over 0.02 J/m², in 0 of 40 bare films that keep their phase. The largest gain was 0.00 J/m², or 0% of their mean surface energy. The records give the forms so found, but a film with no such start may have missed as much."], "members": [{"member": "HfO2", "r²SCAN+rVV10": 1.825, "r²SCAN": 1.594, "PBEsol": 1.505, "LDA": 1.758, "one-shot HSE06": 1.467, "HSE06": 1.465}, {"member": "ZrO2", "r²SCAN+rVV10": 1.631, "r²SCAN": 1.419, "PBEsol": 1.358, "LDA": 1.602, "one-shot HSE06": 1.329, "HSE06": 1.329}, {"member": "Hf0.5Zr0.5O2", "r²SCAN+rVV10": 1.716, "r²SCAN": 1.495, "PBEsol": 1.423, "LDA": 1.672, "one-shot HSE06": 1.389, "HSE06": 1.388}], "agreement": {"margin": 0.02, "all methods": {"on_each_member's_sign": {"agree": 3, "disagree": 0}, "on_each_pair's_order": {"agree": 3, "disagree": 0}}, "r²SCAN against r²SCAN+rVV10": {"on_each_member's_sign": {"agree": 3, "disagree": 0}, "on_each_pair's_order": {"agree": 3, "disagree": 0}, "mean_difference": -0.221, "mean_absolute_difference_as_percent_of_the_mean_size": 12.8, "mean_absolute_difference_in_changes_between_members_as_percent_of_their_mean_size": 9.8}, "PBEsol against r²SCAN+rVV10": {"on_each_member's_sign": {"agree": 3, "disagree": 0}, "on_each_pair's_order": {"agree": 3, "disagree": 0}, "mean_difference": -0.295, "mean_absolute_difference_as_percent_of_the_mean_size": 17.1, "mean_absolute_difference_in_changes_between_members_as_percent_of_their_mean_size": 24.2}, "LDA against r²SCAN+rVV10": {"on_each_member's_sign": {"agree": 3, "disagree": 0}, "on_each_pair's_order": {"agree": 3, "disagree": 0}, "mean_difference": -0.0467, "mean_absolute_difference_as_percent_of_the_mean_size": 2.7, "mean_absolute_difference_in_changes_between_members_as_percent_of_their_mean_size": 19.6}, "one-shot HSE06 against r²SCAN+rVV10": {"on_each_member's_sign": {"agree": 3, "disagree": 0}, "on_each_pair's_order": {"agree": 3, "disagree": 0}, "mean_difference": -0.329, "mean_absolute_difference_as_percent_of_the_mean_size": 19.1, "mean_absolute_difference_in_changes_between_members_as_percent_of_their_mean_size": 28.9}, "HSE06 against r²SCAN+rVV10": {"on_each_member's_sign": {"agree": 3, "disagree": 0}, "on_each_pair's_order": {"agree": 3, "disagree": 0}, "mean_difference": -0.33, "mean_absolute_difference_as_percent_of_the_mean_size": 19.1, "mean_absolute_difference_in_changes_between_members_as_percent_of_their_mean_size": 29.9}}}, {"quantity": "the film's energy over the compound's usual crystal, in meV per cation", "methods_and_checks": ["Single points, in VASP unless another code is named, on r²SCAN+rVV10 structures that the learned potential PET-MAD searched, at 0 K with static nuclei. One-shot HSE06 is HSE06's energy and levels on r²SCAN+rVV10's orbitals, without self-consistency. r²SCAN+rVV10's bare surface energies, as means over Wulff shapes, against 17 measured on oxides, nearly all by calorimetry on powders: 28% off on average (our mark is 25%), and 7 are too large in size; the changes between them are 79% off (mark 50%), and 37 of 49 go the right way. This missed our marks. The measurements disagree too: monoclinic ZrO2 has 3.45 J/m² by its heat of solution (Radha et al., 2009), and 1.93 by that of adsorbing water (Drazin and Castro, 2015). r²SCAN+rVV10's shifts of the outer atoms, against 18 from diffraction on TiO2, Al2O3, MgO and ZnO: 64% off on average (our mark is 40%), and 12 are too large in size; 16 of 18 have the right sign. This missed our marks. A search with twice the effort, from another seed, found a lower form, by over 0.02 J/m², in 0 of 40 bare films that keep their phase. The largest gain was 0.00 J/m², or 0% of their mean surface energy. The records give the forms so found, but a film with no such start may have missed as much."], "members": [{"member": "HfO2", "r²SCAN+rVV10": 428.7, "r²SCAN": 374.4, "PBEsol": 353.6, "LDA": 412.9, "one-shot HSE06": 344.6, "HSE06": 344.2}, {"member": "ZrO2", "r²SCAN+rVV10": 389.7, "r²SCAN": 339.1, "PBEsol": 324.4, "LDA": 382.9, "one-shot HSE06": 317.5, "HSE06": 317.7}, {"member": "Hf0.5Zr0.5O2", "r²SCAN+rVV10": 406.5, "r²SCAN": 354.1, "PBEsol": 337.0, "LDA": 396.1, "one-shot HSE06": 329.0, "HSE06": 328.8}], "agreement": {"margin": 3.0, "all methods": {"on_each_member's_sign": {"agree": 3, "disagree": 0}, "on_each_pair's_order": {"agree": 3, "disagree": 0}}, "r²SCAN against r²SCAN+rVV10": {"on_each_member's_sign": {"agree": 3, "disagree": 0}, "on_each_pair's_order": {"agree": 3, "disagree": 0}, "mean_difference": -52.4, "mean_absolute_difference_as_percent_of_the_mean_size": 12.8, "mean_absolute_difference_in_changes_between_members_as_percent_of_their_mean_size": 9.5}, "PBEsol against r²SCAN+rVV10": {"on_each_member's_sign": {"agree": 3, "disagree": 0}, "on_each_pair's_order": {"agree": 3, "disagree": 0}, "mean_difference": -70.0, "mean_absolute_difference_as_percent_of_the_mean_size": 17.1, "mean_absolute_difference_in_changes_between_members_as_percent_of_their_mean_size": 25.1}, "LDA against r²SCAN+rVV10": {"on_each_member's_sign": {"agree": 3, "disagree": 0}, "on_each_pair's_order": {"agree": 3, "disagree": 0}, "mean_difference": -11.0, "mean_absolute_difference_as_percent_of_the_mean_size": 2.7, "mean_absolute_difference_in_changes_between_members_as_percent_of_their_mean_size": 23.1}, "one-shot HSE06 against r²SCAN+rVV10": {"on_each_member's_sign": {"agree": 3, "disagree": 0}, "on_each_pair's_order": {"agree": 3, "disagree": 0}, "mean_difference": -77.9, "mean_absolute_difference_as_percent_of_the_mean_size": 19.1, "mean_absolute_difference_in_changes_between_members_as_percent_of_their_mean_size": 30.5}, "HSE06 against r²SCAN+rVV10": {"on_each_member's_sign": {"agree": 3, "disagree": 0}, "on_each_pair's_order": {"agree": 3, "disagree": 0}, "mean_difference": -78.1, "mean_absolute_difference_as_percent_of_the_mean_size": 19.1, "mean_absolute_difference_in_changes_between_members_as_percent_of_their_mean_size": 32.1}}}, {"quantity": "the film's gap, in eV", "methods_and_checks": ["Single points, in VASP unless another code is named, on r²SCAN+rVV10 structures that the learned potential PET-MAD searched, at 0 K with static nuclei. One-shot HSE06 is HSE06's energy and levels on r²SCAN+rVV10's orbitals, without self-consistency. The crystals' ionisation energies in HSE06, one-shot or self-consistent, against 9 from photoemission on oxides and GaN: 7% off on average (our mark is 10%), and 3 are too large in size; the changes between them are 71% off (mark 50%), and 24 of 27 go the right way. This missed our marks. A search with twice the effort, from another seed, found a lower form, by over 0.02 J/m², in 0 of 40 bare films that keep their phase. The largest gain was 0.00 J/m², or 0% of their mean surface energy. The records give the forms so found, but a film with no such start may have missed as much. One-shot gaps are wider than self-consistent ones by 10% in TiO2, 32% in CeO2, and within 5% of them in our other compounds that had both."], "members": [{"member": "HfO2", "r²SCAN+rVV10": 4.35, "one-shot HSE06": 5.59, "HSE06": 5.49}, {"member": "ZrO2", "r²SCAN+rVV10": 3.97, "one-shot HSE06": 5.17, "HSE06": 5.08}, {"member": "Hf0.5Zr0.5O2", "r²SCAN+rVV10": 4.08, "one-shot HSE06": 5.29, "HSE06": 5.2}], "agreement": {"margin": 0.05, "all methods": {"on_each_member's_sign": {"agree": 3, "disagree": 0}, "on_each_pair's_order": {"agree": 3, "disagree": 0}}, "one-shot HSE06 against r²SCAN+rVV10": {"on_each_member's_sign": {"agree": 3, "disagree": 0}, "on_each_pair's_order": {"agree": 3, "disagree": 0}, "mean_difference": 1.22, "mean_absolute_difference_as_percent_of_the_mean_size": 29.4, "mean_absolute_difference_in_changes_between_members_as_percent_of_their_mean_size": 10.5}, "HSE06 against r²SCAN+rVV10": {"on_each_member's_sign": {"agree": 3, "disagree": 0}, "on_each_pair's_order": {"agree": 3, "disagree": 0}, "mean_difference": 1.12, "mean_absolute_difference_as_percent_of_the_mean_size": 27.2, "mean_absolute_difference_in_changes_between_members_as_percent_of_their_mean_size": 7.9}}}, {"quantity": "the crystal's ionisation energy through the film's faces, as their mean, in eV", "methods_and_checks": ["Single points, in VASP unless another code is named, on r²SCAN+rVV10 structures that the learned potential PET-MAD searched, at 0 K with static nuclei. One-shot HSE06 is HSE06's energy and levels on r²SCAN+rVV10's orbitals, without self-consistency. The crystals' ionisation energies in HSE06, one-shot or self-consistent, against 9 from photoemission on oxides and GaN: 7% off on average (our mark is 10%), and 3 are too large in size; the changes between them are 71% off (mark 50%), and 24 of 27 go the right way. This missed our marks. A search with twice the effort, from another seed, found a lower form, by over 0.02 J/m², in 0 of 40 bare films that keep their phase. The largest gain was 0.00 J/m², or 0% of their mean surface energy. The records give the forms so found, but a film with no such start may have missed as much. One-shot gaps are wider than self-consistent ones by 10% in TiO2, 32% in CeO2, and within 5% of them in our other compounds that had both."], "members": [{"member": "HfO2", "r²SCAN+rVV10": 8.27, "one-shot HSE06": 9.0, "HSE06": 9.02}, {"member": "ZrO2", "r²SCAN+rVV10": 8.08, "one-shot HSE06": 8.81, "HSE06": 8.82}, {"member": "Hf0.5Zr0.5O2", "r²SCAN+rVV10": 8.17, "one-shot HSE06": 8.9, "HSE06": 8.91}], "agreement": {"margin": 0.05, "all methods": {"on_each_member's_sign": {"agree": 3, "disagree": 0}, "on_each_pair's_order": {"agree": 3, "disagree": 0}}, "one-shot HSE06 against r²SCAN+rVV10": {"on_each_member's_sign": {"agree": 3, "disagree": 0}, "on_each_pair's_order": {"agree": 3, "disagree": 0}, "mean_difference": 0.73, "mean_absolute_difference_as_percent_of_the_mean_size": 8.9, "mean_absolute_difference_in_changes_between_members_as_percent_of_their_mean_size": 0.0}, "HSE06 against r²SCAN+rVV10": {"on_each_member's_sign": {"agree": 3, "disagree": 0}, "on_each_pair's_order": {"agree": 3, "disagree": 0}, "mean_difference": 0.743, "mean_absolute_difference_as_percent_of_the_mean_size": 9.1, "mean_absolute_difference_in_changes_between_members_as_percent_of_their_mean_size": 5.3}}}, {"quantity": "the mean surface stress, in N/m", "methods_and_checks": ["Single points, in VASP unless another code is named, on r²SCAN+rVV10 structures that the learned potential PET-MAD searched, at 0 K with static nuclei. One-shot HSE06 is HSE06's energy and levels on r²SCAN+rVV10's orbitals, without self-consistency. It hasn't been checked against measurements. A search with twice the effort, from another seed, found a lower form, by over 0.02 J/m², in 0 of 40 bare films that keep their phase. The largest gain was 0.00 J/m², or 0% of their mean surface energy. The records give the forms so found, but a film with no such start may have missed as much."], "members": [{"member": "HfO2", "r²SCAN+rVV10": 3.12}, {"member": "ZrO2", "r²SCAN+rVV10": 2.73}, {"member": "Hf0.5Zr0.5O2", "r²SCAN+rVV10": 2.9}]}]}